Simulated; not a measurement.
{"formula": "SrNiHf2N4", "space_group": "Cmcm", "property": "band gap", "method": {"name": "HSE06, without phonons or spin–orbit coupling", "program": "dft", "known_error": "In our tests HSE06 left no gap in two magnets that are measured to have one of about 1 eV or more."}, "notes": ["The calculation keeps the crystal's symmetry, so it could miss a gap that needs orbitals or charges to order, or atoms to pair.", "The remaining notes are on the crystal's structure and ground state.", "r²SCAN can give a metal moments that are too large, or that the real one lacks, and can choose the wrong order."], "caution": "The crystal's structure or ground state is in some doubt; see the notes after the results.", "values": {"band_gap_eV": 0.0}, "structure": {"cell": {"a": 3.284, "b": 11.01, "c": 11.249}, "sites": [["Sr", "4c", 0, 0.1008, 0.25], ["Ni", "4c", 0, 0.8316, 0.25], ["Hf", "8f", 0, 0.3655, 0.0525], ["N", "4a", 0, 0, 0], ["N", "4c", 0, 0.4213, 0.25], ["N", "8f", 0, 0.2587, 0.6043]], "relaxed_in": "r²SCAN", "starting_structure": "a calculated one from the Alexandria database"}, "ground_state": {"method": "r²SCAN", "program": "dft", "energy_above_hull_meV_per_atom": 31, "band_gap_eV": 0.0, "band_gap_with_spin_orbit_eV": 0.0, "magnetic_order": "antiferromagnetic"}, "notes_on_the_results": {"notes": ["The remaining notes are on the crystal's structure and ground state.", "Without a U, r²SCAN may turn an insulating nitride with moments into a metal: in our tests HSE06 opened a gap of over 0.3 eV in 12 of 40 such metals."]}, "run_times": {"this_property": ["HSE06 single point with band energies, 2 runs (16 atoms, 96 k-points, bands at 6 k-points, spin-polarised): 81 to 85 s each on 16 vCPUs (AMD EPYC).", "PBEsol+U single point, 4 runs (16 atoms, 12 k-points, spin-polarised): 9 to 15 s each on 4 vCPUs (Intel Xeon), summing to 50 s.", "PBEsol+U search for the lowest filling of the orbitals (16 atoms, 12 k-points, spin-polarised, light settings): 36 s on 4 vCPUs (Intel Xeon).", "Together these used 50 vCPU-minutes."]}}